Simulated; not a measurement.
{"formula": "NbV3Se2S6", "space_group": "Pmm2", "property": "Bader charges", "method": {"name": "r²SCAN+rVV10, with Bader's analysis of the density", "program": "our DFT code", "known_error": "In our tests on over 100 crystals, our DFT code's and VASP's mean charges of an element differed by 0.01 e in the median, and by about 0.3 e at most, in perchlorates, where our DFT code's match a calculation with all the electrons."}, "notes": ["Sites are numbered by element in the order of the structure's list, and are given only where an element's atoms differ by 0.05 e or more.", "A Bader charge is not an oxidation state: in a salt it's usually smaller, and in an alloy it also counts how the atoms share the space.", "Our own script averages the atoms' charges, and gives any maximum of the density on a bond between two like atoms of a non-metal or metalloid to those atoms.", "Electrons between the atoms, as in an electride, count as an atom's unless the density has a maximum there.", "The remaining notes are on the crystal's structure and ground state.", "r²SCAN+rVV10 can give a metal moments that are too large, or that the real one lacks, and can choose the wrong order."], "caution": "The crystal's structure or ground state is in some doubt; see the notes after the results.", "values": {"mean_charges_e": {"Nb": 1.8, "V": 1.45, "Se": -0.62, "S": -0.82}, "charges_of_unlike_sites_e": {"V1": 1.47, "V2": 1.48, "V3": 1.41}, "mean_basin_volumes_Å3": {"Nb": 12.1, "V": 9.3, "Se": 25.3, "S": 23.0}}, "structure": {"cell": {"a": 3.264, "b": 12.424, "c": 5.642}, "sites": [["Nb", "1a", 0, 0, 0], ["V", "1b", 0, 0.5, 0.3429], ["V", "1c", 0.5, 0, 0.4992], ["V", "1d", 0.5, 0.5, 0.8271], ["Se", "2g", 0, 0.3723, 0.0021], ["S", "2g", 0, 0.1213, 0.3411], ["S", "2h", 0.5, 0.1247, 0.8239], ["S", "2h", 0.5, 0.3815, 0.5014]], "relaxed_in": "r²SCAN+rVV10", "starting_structure": "a calculated one, made by putting other elements into a structure from the Materials Project or the Crystallography Open Database and relaxing it with the learned potential PET-OMat"}, "ground_state": {"method": "r²SCAN+rVV10", "program": "our DFT code", "energy_above_hull_meV_per_atom": 57, "magnetic_order": "ferrimagnetic", "kind_of_order_is_decided_in_this_method": false}, "notes_on_the_results": {"notes": ["The remaining notes are on the crystal's structure and ground state.", "The magnetic order is undecided, since the lowest states are too close to rank with confidence.", "The ground state's bands, in r²SCAN+rVV10, touch or overlap only slightly, and that functional can close a real gap."]}, "run_times": {"this_property": ["Our DFT code, r²SCAN+rVV10 single point with Bader charges (12 atoms, 384 k-points, spin-polarised): 71 s on 16 vCPUs (AMD EPYC)."]}}